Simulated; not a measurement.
{"formula": "LaLuO3", "space_group": "Pnma", "property": "vacancy", "of": {"defect": "O vacancy", "site": ["O", "8d", 0.1964, 0.5637, 0.6947], "charge": 0}, "method": {"name": "r²SCAN supercell, relaxed in a fixed cell", "program": "dft", "known_error": "In 25 pure metals the vacancy's energy was 0.3 eV from the measured one on average and up to 1.1 eV off, and O's in twelve oxides 0.8 eV and up to 1.9; no alloy or metallic compound was checked, and of magnetic compounds only two oxides, whose O vacancies were 0.3 and 0.9 eV too high."}, "notes": ["It is in a supercell of 80 atoms that repeats every 11.6 Å.", "In the compound the chemical potential of O is at most its element's, and wherever it is lower, the vacancy costs less by as much.", "Only the neutral defect was calculated, though in a crystal with a gap a charged one may cost less.", "An element's sites are numbered in the order in which the structure lists them.", "The remaining notes are on the crystal's structure and ground state.", "The gap in r²SCAN is typically 20 to 30% too narrow, by our tests."], "structure": {"cell": {"a": 6.007, "b": 8.373, "c": 5.819}, "sites": [["La", "4c", 0.049, 0.25, 0.4856], ["Lu", "4a", 0, 0, 0], ["O", "4c", 0.4496, 0.25, 0.6199], ["O", "8d", 0.1964, 0.5637, 0.6947]], "relaxed_in": "r²SCAN", "starting_structure": "a calculated one from the Materials Project"}, "values": {"formation_energy_with_its_atom_put_in_its_element_eV": 6.89, "the_same_with_no_atom_moved_eV": 6.96, "element_as": "O₂ molecules", "change_of_net_moment_muB": 0.0}, "ground_state": {"method": "r²SCAN", "program": "dft", "energy_above_hull_meV_per_atom": 0, "magnetic_order": "none"}, "notes_on_the_results": {"notes": ["Of the sites that DFT relaxed, the cheapest is O2.", "Relaxing moves the nearest atoms: 2 Lu by 0.01 Å outwards on average; 1 La by 0.07 Å outwards.", "The crystal's gap in r²SCAN is 4.65 eV, and the vacancy leaves 2.0 electrons in it, about 2.8 eV above the valence band. Its empty levels lie down to about 0.1 eV under the conduction band.", "A learned potential (PET-OMat) gave DFT its first guesses, and found no other low minimum by pushing the atoms around this vacancy. Also relaxed: O1, 0.06 eV higher (its largest move is La's 0.10 Å and its highest filled level lies about 2.9 eV above the valence band)."]}, "run_times": {"this_property": ["The learned potential PET-OMat, relaxations of a supercell with a vacancy (79 atoms, 2 defect positions): 43 s on 16 vCPUs (AMD EPYC).", "r²SCAN relaxation in a fixed cell, 3 runs (8 k-points): from 4.0 min (79 atoms, 5 steps) to 7.2 min (80 atoms, 4 steps) on 16 vCPUs, summing to 16 min.", "r²SCAN single point, 8 runs (79 atoms): from 43 s (8 k-points) to 6.5 min (8 k-points, spin-polarised) on 16 vCPUs (AMD EPYC), summing to 23 min.", "r²SCAN single point, 2 runs (20 atoms): 9 s (32 k-points) and 13 s (64 k-points) on 4 vCPUs (AMD EPYC).", "Together these used 11 vCPU-hours.", "Its runs, timed or not, include those on the perfect crystal, but not any shared ones behind its element's energy."]}}